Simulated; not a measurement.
{"formula": "FeSn3Se", "space_group": "Pm-3m", "property": "band gap", "method": {"name": "HSE06, without phonons or spin–orbit coupling, but for the values that name the coupling", "program": "dft", "known_error": "In our tests on eight compounds of Cr, Fe, Co or Ni without moments, HSE06's gap was always wider than the measured one, by 0.5 to 2.3 eV, about as much as it lay above plain r²SCAN's."}, "notes": ["The change that spin–orbit coupling makes to the gap is from HSE06 made self-consistent with it.", "The remaining notes are on the crystal's structure and ground state.", "r²SCAN puts the magnetic metals Cr, Fe and Co too low in energy beside many of their compounds, so this crystal's energy above the hull may be too high."], "values": {"band_gap_eV": 0.85, "gap_type": "indirect", "valence_top_at": "Γ", "conduction_bottom_at": "M", "least_direct_gap_eV": 1.37, "least_direct_gap_at": "M", "band_gap_with_spin_orbit_eV": 0.81, "least_direct_gap_with_spin_orbit_eV": 1.39}, "structure": {"cell": {"a": 4.885}, "sites": [["Fe", "1a", 0, 0, 0], ["Sn", "3d", 0.5, 0, 0], ["Se", "1b", 0.5, 0.5, 0.5]], "relaxed_in": "r²SCAN", "starting_structure": "a calculated one from the Alexandria database"}, "ground_state": {"method": "r²SCAN", "program": "dft", "energy_above_hull_meV_per_atom": 220, "band_gap_eV": 0.75, "band_gap_with_spin_orbit_eV": 0.71, "magnetic_order": "none"}, "run_times": {"this_property": ["HSE06 single point with band energies (5 atoms, 128 k-points, bands at 3 k-points): 20 s on 16 vCPUs (Intel Xeon).", "HSE06 single point, 2 runs (5 atoms): 8 s (32 k-points) and 16 s (128 k-points) on 16 vCPUs (Intel Xeon).", "HSE06+SOC single point (5 atoms, 32 k-points): 20 s on 16 vCPUs (Intel Xeon).", "Together these used 17 vCPU-minutes."]}}